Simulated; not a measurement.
{"material": "amorphous Y₀.₈Sr₀.₂O₁.₀₂N₀.₂₅ on GaN", "family": "amorphous insulators on GaN and silicon carbide", "design": {"channel": "GaN", "host": "Y", "guest": "Sr", "share": 0.2, "nitrogen": 0.2}, "what": "one cell of amorphous Y₀.₈Sr₀.₂O₁.₀₂N₀.₂₅", "formula": "Sr9Y35N11O45", "method": "Quenched from the melt with the learned potential PET-MAD, which also gave the vibrations, and relaxed with its cell in r²SCAN (our DFT code). The gap with vibrations is from one snapshot, so its difference from the gap at rest is noisy. A gap is at Γ. It passes over one filled level for every 20 anions, and up to as many empty ones that are spread over fewer than ten atoms. The optical permittivity is from r²SCAN in VASP.", "check_against_measurements": {"summary": "Barriers for holes were compared with 18 photoemission values from three groups, mostly of simple oxides on GaN. A change of insulator within one group's values was 0.63 eV off, against 1.03 eV for predicting no change, but among the metal oxides alone it was hardly better than predicting no change. Barriers for electrons failed the same check (1.6 eV off, no better than no change), and oxynitrides, the interface's own dipole and the other properties are unchecked.", "properties": {"barrier for holes": {"bar": "missed, with an error in a change of 0.63 eV, where 0.5 was allowed and predicting no change gives 1.03", "least_change_taken_as_resolved": "0.65 eV"}}, "failed": {"barrier for electrons": "an error in a change of 1.63 eV, against a bar of 0.50 and 1.60 for predicting no change"}}, "known_limit": "Against 12 measured cases on GaN and SiC, ten of this method's conduction edges were within about 0.8 eV, as often high as low. MgO's was about 3 eV too low, and that of an oxide of Al and Ti 1.5 eV too high. So a change in the barrier for electrons between insulators was no better than predicting none.", "caveats": ["By our own rule, a cell is partly crystallised if its cations' strongest Bragg peak is over half a perfect crystal's. Glassy ones have 0.15 to 0.4 of it, and some lie between.", "The hybrid's gaps of these glasses can miss those of real films by about 2 eV either way. Silica's is 9.9 eV against a measured 8.9 (Afanas'ev and Stesmans, 2000), and MgO's barriers on GaN are 2.3 eV for holes and 0.1 for electrons, against a measured 1.2 and 2.8 (Supardan and colleagues, 2019)."], "quench_ps": 14.1, "partly_crystallised": false, "density_g_cm3": 4.795, "optical_permittivity_zz": 4.203, "gap_ev": {"r2scan": 2.576, "hse06": 3.291, "dielectric_dependent_pbe0": 3.92, "dielectric_dependent_pbe0_with_vibrations": 3.77}, "cations": {"Sr": {"anions_around": 5.444, "median_bond_angstrom": 2.55}, "Y": {"anions_around": 5.686, "median_bond_angstrom": 2.291}}, "largest_force_left_ev_angstrom": 0.036, "structure_from_learned_potential": {"lattice_angstrom": [[11.852, 0.0, 0.0], [0.0, 11.852, 0.0], [0.0, 0.0, 11.852]], "sites_fractional": [["Sr", 0.1569, 0.6904, 0.456], ["Sr", 0.1694, 0.8354, 0.7297], ["Sr", 0.6705, 0.2854, 0.768], ["Y", 0.7439, 0.358, 0.2042], ["Y", 0.4679, 0.1593, 0.4021], ["O", 0.3793, 0.8668, 0.0865], ["O", 0.7412, 0.6938, 0.094], ["Y", 0.4649, 0.5142, 0.4539], ["O", 0.5532, 0.1655, 0.5644], ["O", 0.5265, 0.6686, 0.9626], ["O", 0.7942, 0.1946, 0.6029], ["N", 0.9377, 0.7033, 0.3106], ["O", 0.4801, 0.1895, 0.7948], ["Y", 0.1845, 0.8159, 0.0968], ["O", 0.1186, 0.1964, 0.8857], ["O", 0.7856, 0.9658, 0.4189], ["O", 0.4002, 0.4398, 0.77], ["O", 0.5593, 0.7619, 0.2729], ["Y", 0.0322, 0.5783, 0.1959], ["N", 0.3564, 0.431, 0.0477], ["Y", 0.6912, 0.3128, 0.4787], ["O", 0.2394, 0.3569, 0.6173], ["Sr", 0.6489, 0.7874, 0.4484], ["N", 0.1096, 0.2234, 0.3746], ["Y", 0.4203, 0.3062, 0.6476], ["O", 0.9, 0.5016, 0.871], ["Y", 0.6135, 0.5952, 0.2061], ["Y", 0.9058, 0.0982, 0.7469], ["O", 0.0162, 0.7123, 0.0598], ["O", 0.1651, 0.467, 0.2665], ["O", 0.2978, 0.1254, 0.6314], ["O", 0.2922, 0.5522, 0.5146], ["O", 0.4383, 0.9013, 0.8085], ["Y", 0.6485, 0.8735, 0.7896], ["N", 0.8275, 0.6895, 0.5468], ["Y", 0.0052, 0.3022, 0.2314], ["Y", 0.6729, 0.568, 0.6514], ["Y", 0.9645, 0.2588, 0.5163], ["O", 0.0558, 0.4381, 0.0527], ["O", 0.983, 0.3128, 0.7135], ["Y", 0.4255, 0.7725, 0.6248], ["Y", 0.7395, 0.5781, 0.9415], ["O", 0.044, 0.1153, 0.6215], ["O", 0.2918, 0.8365, 0.5197], ["Y", 0.1578, 0.2295, 0.7137], ["Y", 0.3, 0.5597, 0.1674], ["Y", 0.8962, 0.7694, 0.7001], ["Y", 0.9111, 0.8299, 0.4448], ["O", 0.935, 0.0111, 0.9165], ["O", 0.3327, 0.1826, 0.0999], ["Y", 0.4489, 0.0449, 0.687], ["O", 0.3893, 0.323, 0.4203], ["N", 0.6241, 0.2152, 0.3103], ["Y", 0.3754, 0.7637, 0.9227], ["N", 0.0569, 0.6506, 0.7382], ["O", 0.0998, 0.2082, 0.1092], ["O", 0.6327, 0.9894, 0.9386], ["O", 0.5652, 0.4058, 0.5792], ["O", 0.1221, 0.9743, 0.1656], ["Y", 0.7056, 0.0329, 0.5671], ["Y", 0.9665, 0.3333, 0.9079], ["Y", 0.2529, 0.5253, 0.7087], ["N", 0.5408, 0.6509, 0.5518], ["O", 0.1461, 0.4292, 0.8397], ["O", 0.3187, 0.6948, 0.7568], ["O", 0.8244, 0.2163, 0.8747], ["Sr", 0.4261, 0.0534, 0.9685], ["Y", 0.2153, 0.1197, 0.2307], ["Y", 0.091, 0.049, 0.9926], ["Y", 0.876, 0.7995, 0.1514], ["O", 0.4488, 0.5315, 0.268], ["N", 0.5655, 0.913, 0.6113], ["O", 0.0424, 0.8509, 0.5621], ["Y", 0.9606, 0.4921, 0.6759], ["N", 0.8027, 0.9466, 0.7041], ["O", 0.7408, 0.7072, 0.7934], ["O", 0.1948, 0.9095, 0.9258], ["O", 0.241, 0.6572, 0.0059], ["O", 0.8533, 0.2677, 0.3708], ["Y", 0.7871, 0.0748, 0.0045], ["Sr", 0.5992, 0.8514, 0.096], ["Sr", 0.4665, 0.3275, 0.1808], ["Y", 0.0767, 0.5901, 0.9197], ["N", 0.6388, 0.4517, 0.0769], ["O", 0.8008, 0.4445, 0.5756], ["O", 0.0237, 0.4533, 0.4973], ["O", 0.6858, 0.4842, 0.3487], ["N", 0.7804, 0.9611, 0.1539], ["O", 0.2143, 0.7139, 0.2516], ["Y", 0.206, 0.3846, 0.4324], ["Sr", 0.3756, 0.8414, 0.3079], ["O", 0.3392, 0.0411, 0.3467], ["Sr", 0.1797, 0.0207, 0.4976], ["Y", 0.7784, 0.0968, 0.2831], ["Y", 0.8603, 0.5424, 0.4153], ["Y", 0.2148, 0.3251, 0.0056], ["O", 0.9002, 0.461, 0.2412], ["Y", 0.4888, 0.4864, 0.9288], ["O", 0.845, 0.2135, 0.1392], ["O", 0.6461, 0.4802, 0.816]]}, "structure_after_r2scan": {"lattice_angstrom": [[12.077, 0.134, 0.085], [0.134, 11.708, -0.48], [0.085, -0.48, 11.715]], "sites_fractional": [["Sr", 0.1694, 0.7022, 0.4263], ["Sr", 0.1543, 0.847, 0.7381], ["Sr", 0.6764, 0.2405, 0.8045], ["Y", 0.7217, 0.3461, 0.2059], ["Y", 0.4433, 0.1821, 0.4138], ["O", 0.4417, 0.9051, 0.0752], ["O", 0.7485, 0.6559, 0.0962], ["Y", 0.4536, 0.5229, 0.4573], ["O", 0.5618, 0.1579, 0.5599], ["O", 0.4867, 0.6546, 0.0309], ["O", 0.7969, 0.1718, 0.6156], ["N", 0.9194, 0.6817, 0.3451], ["O", 0.4733, 0.1883, 0.7942], ["Y", 0.1373, 0.8268, 0.1169], ["O", 0.1441, 0.1965, 0.8585], ["O", 0.7894, 0.9274, 0.3967], ["O", 0.3873, 0.4565, 0.7854], ["O", 0.6228, 0.7808, 0.2557], ["Y", 0.0086, 0.555, 0.2029], ["N", 0.3492, 0.4383, 0.0633], ["Y", 0.6842, 0.2802, 0.4856], ["O", 0.2514, 0.387, 0.598], ["Sr", 0.6545, 0.754, 0.4549], ["N", 0.1059, 0.2308, 0.3646], ["Y", 0.4312, 0.3149, 0.6691], ["O", 0.8998, 0.5025, 0.8669], ["Y", 0.5977, 0.5985, 0.1935], ["Y", 0.9218, 0.0777, 0.7227], ["O", 0.9977, 0.7075, 0.0963], ["O", 0.1681, 0.5294, 0.2856], ["O", 0.3262, 0.167, 0.589], ["O", 0.3065, 0.6159, 0.5419], ["O", 0.4618, 0.8933, 0.8145], ["Y", 0.641, 0.8763, 0.7659], ["N", 0.8358, 0.6502, 0.5998], ["Y", 0.9723, 0.2461, 0.2299], ["Y", 0.6675, 0.5381, 0.6529], ["Y", 0.955, 0.2581, 0.5172], ["O", 0.0564, 0.4504, 0.0428], ["O", 0.9913, 0.3235, 0.7018], ["Y", 0.4143, 0.7639, 0.6394], ["Y", 0.7396, 0.5479, 0.9418], ["O", 0.0559, 0.1228, 0.6056], ["O", 0.307, 0.9122, 0.6072], ["Y", 0.1668, 0.255, 0.6905], ["Y", 0.3036, 0.5931, 0.1698], ["Y", 0.8787, 0.7592, 0.7614], ["Y", 0.908, 0.8127, 0.4994], ["O", 0.9755, 0.9807, 0.8763], ["O", 0.3164, 0.1854, 0.078], ["Y", 0.4364, 0.0362, 0.6637], ["O", 0.3663, 0.3428, 0.3671], ["N", 0.6066, 0.2093, 0.3074], ["Y", 0.362, 0.7857, 0.9453], ["N", 0.0498, 0.6628, 0.7577], ["O", 0.0884, 0.2244, 0.088], ["O", 0.6642, 0.02, 0.8993], ["O", 0.5499, 0.3959, 0.5585], ["O", 0.1039, 0.0084, 0.1574], ["Y", 0.7073, 0.0175, 0.5489], ["Y", 0.9813, 0.3351, 0.8921], ["Y", 0.2477, 0.5451, 0.7155], ["N", 0.5472, 0.6424, 0.573], ["O", 0.1486, 0.4332, 0.8335], ["O", 0.3103, 0.712, 0.7769], ["O", 0.8602, 0.1986, 0.8724], ["Sr", 0.4567, 0.0656, 0.9628], ["Y", 0.2182, 0.1345, 0.2234], ["Y", 0.1135, 0.0607, 0.974], ["Y", 0.8277, 0.7836, 0.2095], ["O", 0.4401, 0.6042, 0.2938], ["N", 0.568, 0.9094, 0.5959], ["O", 0.0712, 0.8549, 0.5367], ["Y", 0.958, 0.509, 0.6719], ["N", 0.8173, 0.9184, 0.6693], ["O", 0.7176, 0.7166, 0.8428], ["O", 0.2124, 0.9044, 0.9513], ["O", 0.2249, 0.6773, 0.0205], ["O", 0.8427, 0.2091, 0.375], ["Y", 0.821, 0.0506, 0.9882], ["Sr", 0.6276, 0.8274, 0.0411], ["Sr", 0.4517, 0.3144, 0.175], ["Y", 0.0731, 0.598, 0.9342], ["N", 0.6287, 0.4277, 0.07], ["O", 0.797, 0.4104, 0.5616], ["O", 0.0162, 0.4478, 0.4948], ["O", 0.6785, 0.4977, 0.336], ["N", 0.7858, 0.9401, 0.1248], ["O", 0.2412, 0.78, 0.2541], ["Y", 0.1881, 0.3945, 0.4179], ["Sr", 0.4256, 0.8654, 0.267], ["O", 0.3408, 0.054, 0.332], ["Sr", 0.1885, 0.0172, 0.4833], ["Y", 0.7504, 0.0703, 0.267], ["Y", 0.8507, 0.5254, 0.4221], ["Y", 0.2147, 0.3341, 0.9994], ["O", 0.8964, 0.418, 0.2489], ["Y", 0.4797, 0.4823, 0.9439], ["O", 0.8194, 0.1859, 0.1359], ["O", 0.6359, 0.4527, 0.8124]]}, "run_times": ["r²SCAN and HSE06 on the channel's crystal in our DFT code (4 atoms): 11 s on 16 vCPUs (Intel Xeon).", "melt, quench and vibrations of the glass with PET-MAD, 6 runs (100 atoms): 846 to 2,064 s each on 4 vCPUs (AMD EPYC, Intel Xeon).", "r²SCAN relaxation of the glass in our DFT code, 6 runs (100 atoms): 187 to 1,008 s each on 16 vCPUs (Intel Xeon).", "levels of the glass in our DFT code, once with HSE06 and twice with dielectric-dependent PBE0, 6 runs (100 atoms): 358 to 815 s each on 16 vCPUs (Intel Xeon).", "melt and quench of the insulator on the channel with PET-MAD, 10 runs (281 atoms): 1,152 to 2,495 s each on 16 vCPUs (AMD EPYC, Intel Xeon).", "r²SCAN relaxation of the stack in our DFT code, 10 runs (371 atoms): 714 to 1,581 s each on 16 vCPUs (Intel Xeon)."]}